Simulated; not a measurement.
{"formula": "Mg14ZrZn", "space_group": "P-6m2", "property": "plasma frequency and Fermi velocity", "method": {"name": "r²SCAN", "program": "The DFT code and BoltzTraP2 26.3.1", "known_error": "In our tests on 28 metals, its plasma frequencies missed the measured ones by 13% in the median and were mostly too high, most of all in the magnets Fe and FeSn, at 1.7 and 2.6 times the measured."}, "notes": ["BoltzTraP2 interpolated the bands from 850 irreducible k-points. The sums over the Fermi surface are at 300 K, without spin–orbit coupling. The plasma frequency is Drude's, unscreened. All electrons are taken to have one mean free path λ, which isn't calculated. Correlations that make electrons heavier are left out."], "caution": "The crystal's structure or ground state is in some doubt; see the notes after the results.", "structure": {"cell": {"a": 6.34, "c": 10.048}, "sites": [["Mg", "2g", 0, 0, 0.2412], ["Mg", "3j", 0.8281, 0.1719, 0], ["Mg", "3k", 0.8361, 0.1639, 0.5], ["Mg", "6n", 0.495, 0.505, 0.2555], ["Zr", "1c", "1/3", "2/3", 0], ["Zn", "1d", "1/3", "2/3", 0.5]], "relaxed_in": "r²SCAN", "starting_structure": "a calculated one from the Alexandria database"}, "values": {"plasma_frequency_eV": 3.92, "rms_fermi_velocity_1e5_m_per_s": 5.42, "resistivity_times_mean_free_path_1e-16_ohm_m2": 19.5, "lowest_plasma_frequency_eV": 3.22, "highest_plasma_frequency_eV": 4.23, "resistivity_times_mean_free_path_along_best_axis_1e-16_ohm_m2": 17.1, "resistivity_times_mean_free_path_along_worst_axis_1e-16_ohm_m2": 27.1}, "ground_state": {"method": "r²SCAN", "program": "dft", "energy_above_hull_meV_per_atom": 57, "magnetic_order": "none"}, "notes_on_the_results": {"notes": ["The plasma frequency is 4.23 eV in the ab plane and 3.22 along c, with a root mean square of 3.92. On their own k-mesh, these sums have 0.44 states per eV and atom at the Fermi level.", "The resistivity times λ is 17.1 × 10⁻¹⁶ Ω m² in the ab plane and 27.1 along c, with a harmonic mean of 19.5.", "The remaining notes are on the crystal's structure and ground state.", "Another structure of this formula, one from the Materials Project in space group Amm2, lies 6 meV per atom below the crystal."]}, "run_times": {"this_property": ["r²SCAN single point with band energies, 9 runs (16 atoms, 144 k-points): from 9 s (bands at 30 k-points) to 59 s (bands at 320 k-points) on 16 vCPUs (AMD EPYC), summing to 5.5 min.", "BoltzTraP2, band interpolation and Boltzmann transport, 5 runs (16 atoms): from 4 s (9 bands, 30 irreducible k-points) to 11 s (10 bands, 850 irreducible k-points) on 4 vCPUs (Intel Xeon), summing to 31 s.", "Together these used 90 vCPU-minutes."]}}